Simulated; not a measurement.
{"formula": "Mg3V2O8", "space_group": "Cmce", "property": "infrared spectrum", "method": {"name": "r²SCAN, from the harmonic vibrations at Γ and the Born charges", "program": "dft", "known_error": "In our tests of r²SCAN on 200 measured infrared and Raman lines of 41 crystals, half of the frequencies were within 1.6% and nine in ten within 7%, soft ones worst, but no intensity was compared with a measurement."}, "notes": ["By symmetry, the optical modes are 10Ag + 8B1g + 7B2g + 11B3g, seen in Raman spectra alone; 12B1u + 11B2u + 8B3u, seen in infrared spectra alone; and 8Au, seen in neither.", "The lines are at their harmonic, transverse frequencies. Stability away from Γ wasn't calculated. Only some are described one by one, mostly the strongest. Intensities are areas, averaged over directions and for a mole of the formula as it's written. A relative one has the largest as 100, and is null where symmetry forbids the line. Brackets give the direction of the field that is absorbed. Only the main shares of the kinetic energy are given. A line with no motion named may still stretch bonds.", "The remaining notes are on the crystal's structure and ground state.", "In our tests on thirteen oxides of pentavalent V, the gap in r²SCAN was from 13% narrower than the measured one to 30% wider, and more often wider."], "caution": "The crystal's structure or ground state is in some doubt; see the notes after the results.", "values": {"infrared_active_lines": 31, "strongest_line_cm-1": 839, "its_intensity_km_per_mol": 1767, "total_intensity_km_per_mol": 10016, "highest_polar_longitudinal_frequency_cm-1": 959, "lines": [{"frequency_cm-1": 144, "symmetry": "Ag", "relative_intensity": null, "raman_active": true, "kinetic_energy": "O 38%, V 36%, Mg 26%", "motion": "shifts VO₄ groups"}, {"frequency_cm-1": 314, "symmetry": "B3u (∥ a)", "relative_intensity": 27, "raman_active": false, "kinetic_energy": "Mg 74%, O 25%"}, {"frequency_cm-1": 369, "symmetry": "B1u (∥ c)", "relative_intensity": 35, "raman_active": false, "kinetic_energy": "Mg 64%, O 30%", "motion": "stretches Mg–O"}, {"frequency_cm-1": 372, "symmetry": "B2u (∥ b)", "relative_intensity": 46, "raman_active": false, "kinetic_energy": "Mg 63%, O 34%", "motion": "stretches Mg–O"}, {"frequency_cm-1": 697, "symmetry": "B1u (∥ c)", "relative_intensity": 71, "raman_active": false, "kinetic_energy": "O 66%, V 31%", "motion": "stretches V–O antisymmetrically"}, {"frequency_cm-1": 707, "symmetry": "B2u (∥ b)", "relative_intensity": 77, "raman_active": false, "kinetic_energy": "O 68%, V 30%", "motion": "stretches V–O antisymmetrically"}, {"frequency_cm-1": 839, "symmetry": "B3u (∥ a)", "relative_intensity": 100, "raman_active": false, "kinetic_energy": "O 65%, V 34%", "motion": "stretches V–O antisymmetrically"}, {"frequency_cm-1": 845, "symmetry": "B1u (∥ c)", "relative_intensity": 25, "raman_active": false, "kinetic_energy": "O 73%, V 26%", "motion": "stretches V–O antisymmetrically"}, {"frequency_cm-1": 867, "symmetry": "B2u (∥ b)", "relative_intensity": 29, "raman_active": false, "kinetic_energy": "O 91%", "motion": "stretches V–O"}, {"frequency_cm-1": 926, "symmetry": "B2u (∥ b)", "relative_intensity": 6, "raman_active": false, "kinetic_energy": "O 75%, V 25%", "motion": "stretches V–O antisymmetrically"}], "all_absorbing_lines_cm-1": [177, 181, 197, 213, 217, 250, 266, 292, 300, 314, 321, 332, 338, 344, 352, 369, 372, 393, 402, 430, 435, 464, 484, 489, 697, 707, 839, 845, 867, 874, 926], "their_relative_intensities": [0, 1, 0, 0, 1, 11, 9, 16, 6, 27, 0, 11, 12, 3, 12, 35, 46, 9, 17, 1, 1, 16, 0, 2, 71, 77, 100, 25, 29, 24, 6]}, "structure": {"cell": {"a": 6.031, "b": 11.438, "c": 8.29}, "sites": [["Mg", "4a", 0, 0, 0], ["Mg", "8e", 0.25, 0.1357, 0.25], ["V", "8f", 0, 0.1203, 0.6198], ["O", "8f", 0, 0.0025, 0.2459], ["O", "8f", 0, 0.2481, 0.7264], ["O", "16g", 0.2286, 0.1176, 0.5011]], "relaxed_in": "r²SCAN", "starting_structure": "a calculated one from the Materials Project"}, "ground_state": {"method": "r²SCAN", "program": "dft", "energy_above_hull_meV_per_atom": 0, "magnetic_order": "none"}, "notes_on_the_results": {"notes": ["The Born charges, as means over directions and each element's atoms, are 2.50 for Mg, 3.45 for V and −1.80 for O.", "The remaining notes are on the crystal's structure and ground state.", "Learned potentials relaxed some other structures of this formula and put them higher, and DFT didn't calculate them, so one may still be lower."]}, "run_times": {"this_property": ["r²SCAN DFPT Γ-point phonons, permittivity and Born charges with their ground state (26 atoms, 45 k-points): 20 min on 16 vCPUs (AMD EPYC)."]}}